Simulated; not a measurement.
{"material": "amorphous SiO₂/largely crystalline HfO₂ with an oxide layer of 50% Li and 50% U", "family": "dipole layers between amorphous silica and largely crystalline hafnia", "design": {"dopant": "Li", "codopant": "U", "share": 50}, "added_cations_1e14_per_cm2": {"Li": 3.63, "U": 3.63}, "method": "Learned potentials made this structure. NEP89 quenched the two films, and PET-MAD relaxed them, and then, with every mass set to 25 u, melted the middle of the stack at 5000 K, held it at 3200 K for 4.5 ps, cooled it to 1400 K in 9 ps and then to 100 K, and relaxed it. r²SCAN at 500 eV (PAW, Γ point, dipole correction) then relaxed it for up to 12 steps, towards 0.12 eV/Å. Atoms tagged 0 stayed where the potentials put them, and those tagged 2 moved as one body. The undoped stacks' and crystalline oxides' values were calculated beforehand in the DFT code, with the same PAW files. A threshold shift is the vacuum step of a blank, which is the same stack with a layer of HfO₂, less this stack's.", "check_against_measurements": "This method missed its check: for six elements, differences between mean shifts were 0.32 V off, where 0.25 was allowed and predicting no change gives 0.44. That supports a large change's direction, and not its size. The other quantities are unchecked. No measured shift was compared for Li. No measured shift was compared for U.", "limits": "There is no silicon channel, gate metal or fixed charge, and the layer was put at the interface by hand. The potentials have no explicit long-range electrostatics. PET-MAD's energies favour large dipoles more than r²SCAN's do, so it probably exaggerates differences between layers. The slab's free faces can set its gap. The melt's height is fixed by an assumed volume for each oxide, which the added thickness mostly repeats.", "note": "This is one small glass. Its step scatters from glass to glass by 0.6 to 1.2 V, depending on the layer, so only the mean of many is a prediction. A state's shares are as the DFT code divides it among the atoms, and another division would give other shares.", "zero_of_the_shifts": "The blank only adds HfO₂ to HfO₂, which should shift nothing, yet its vacuum step lies 0.26 ± 0.05 V from that of the stack with no layer, for an unknown cause. So the zero of these shifts is unsure by about that much, and those from the blank were mostly more negative than the measured ones.", "threshold_shift_of_all_cells_V": {"mean": -0.603, "standard_error": 0.077, "cells": 122, "mean_from_the_stack_with_no_layer": -0.338}, "r2SCAN": {"vacuum_step_hafnia_less_silica_eV": -0.254, "slab_gap_eV": 0.826, "highest_filled_state_shares": {"O": 0.95, "Si": 0.0, "Hf": 0.05, "U": 0.0, "Li": 0.0}, "lowest_empty_state_shares": {"O": 0.11, "Si": 0.0, "Hf": 0.0, "U": 0.89, "Li": 0.0}, "threshold_shift_V": -1.368, "largest_force_left_eV_per_angstrom": 0.113, "dopants": {"Li": {"effective_coordination_number": 3.24, "oxygen_bond_angstrom": 2.005, "share_of_its_oxygens_on_Si": 0.29, "share_of_its_oxygens_on_Hf": 0.57}, "U": {"effective_coordination_number": 4.29, "oxygen_bond_angstrom": 2.002, "share_of_its_oxygens_on_Si": 0.32, "share_of_its_oxygens_on_Hf": 0.53}}, "Si_O_Si_bridges": 43, "oxygens_on_one_Si": 10, "O_O_bonds": 0}, "structure_from_the_learned_potentials": {"cell_angstrom": [10.5, 10.5, 29.0], "elements": "O Si O Si O O O Si Si Si Si O O O O O O O Si O O O O O O O O Si Si O O O Si Si Si Si O O O O O Si O Si Si O O Si O O O Si Si Si O O Si O O O O O O O O O O Si Si O O Si O O O O Hf O Hf O Hf O O O O O O O Hf O O O O Hf O Hf Hf Hf Hf Hf O O O O O O O O Hf Hf O O O O O O O O Hf Hf O O Hf O Hf O O Hf O Hf O Hf O O Hf O Hf O Hf Hf O Hf O O O U O U O O Li U O O Li O O O Li O U Li O O O O", "tags": "1110001101110111100011001101110100101100111100011110000000010000010000011221121111111212211212212211222212111121112221121222222221121121221211221111111111111111111111", "positions_angstrom": [[3.898, 2.831, 14.936], [5.275, 2.387, 14.132], [6.22, 2.888, 9.468], [8.991, 2.382, 6.424], [5.299, 9.043, 7.324], [9.316, 6.219, 5.338], [4.882, 1.718, 12.71], [8.805, 0.6, 11.54], [4.609, 7.704, 7.907], [1.656, 5.024, 11.528], [3.817, 0.818, 11.935], [1.626, 10.484, 10.315], [9.418, 9.768, 7.686], [7.773, 0.358, 12.786], [6.984, 5.442, 9.703], [1.561, 6.693, 11.368], [4.486, 5.101, 9.404], [3.86, 3.095, 8.212], [1.38, 1.75, 6.784], [6.755, 5.609, 5.331], [2.556, 4.785, 12.833], [4.594, 7.918, 9.527], [10.026, 8.776, 5.338], [5.055, 3.831, 6.072], [5.458, 4.326, 11.56], [8.259, 1.523, 10.326], [8.08, 2.36, 7.778], [4.915, 8.322, 11.082], [9.335, 5.518, 11.639], [9.574, 7.16, 12.028], [10.437, 7.407, 7.536], [6.129, 3.765, 14.028], [5.292, 5.45, 6.005], [2.692, 6.386, 6.356], [2.659, 0.899, 9.467], [8.342, 5.941, 8.964], [4.324, 9.809, 11.514], [9.484, 5.513, 10.003], [0.071, 2.704, 6.697], [8.96, 0.892, 5.72], [2.098, 4.424, 10.045], [1.144, 0.101, 11.873], [0.126, 4.617, 12.006], [0.419, 7.861, 11.292], [9.948, 10.167, 6.188], [8.339, 5.241, 7.524], [8.464, 3.611, 5.506], [7.298, 1.733, 9.041], [6.498, 8.362, 11.381], [0.881, 9.041, 12.292], [6.483, 9.552, 16.308], [4.161, 2.634, 6.69], [5.199, 0.071, 7.839], [8.218, 5.172, 5.904], [0.951, 0.298, 6.185], [2.693, 2.35, 6.018], [10.4, 7.28, 5.905], [2.547, 5.174, 7.449], [3.906, 0.121, 8.817], [0.131, 8.293, 9.781], [8.208, 7.57, 8.805], [5.4, 6.366, 7.372], [3.919, 6.022, 5.321], [6.625, 0.3, 8.546], [1.715, 1.569, 8.347], [3.415, 1.744, 10.635], [4.995, 1.237, 6.712], [9.597, 8.398, 8.536], [3.162, 4.442, 8.776], [3.12, 7.67, 7.25], [1.366, 6.71, 5.504], [5.817, 4.378, 9.964], [6.289, 6.44, 16.412], [1.931, 9.73, 23.674], [1.932, 6.232, 23.679], [2.944, 6.173, 19.674], [4.166, 4.451, 19.517], [1.93, 2.73, 23.675], [7.949, 8.732, 12.64], [3.041, 9.667, 19.435], [4.08, 1.0, 19.452], [5.517, 6.2, 20.03], [5.598, 4.461, 18.106], [5.511, 7.98, 18.18], [10.323, 1.041, 11.983], [4.336, 4.482, 21.665], [5.555, 9.77, 20.041], [9.586, 4.488, 21.664], [3.082, 7.981, 23.25], [0.511, 7.868, 18.027], [0.008, 9.741, 19.988], [9.59, 7.98, 21.666], [7.777, 2.144, 16.552], [3.079, 0.98, 23.247], [6.857, 0.983, 21.862], [1.617, 6.203, 18.075], [0.496, 9.73, 22.145], [5.747, 6.232, 22.149], [4.002, 7.944, 19.51], [6.666, 9.704, 18.343], [9.583, 0.987, 21.662], [1.611, 4.482, 21.86], [9.623, 9.734, 23.613], [9.621, 2.734, 23.615], [8.36, 6.177, 19.916], [9.624, 6.232, 23.621], [9.543, 1.135, 14.956], [0.378, 4.52, 18.044], [9.681, 7.863, 19.516], [9.478, 4.48, 19.514], [6.861, 4.483, 21.859], [2.983, 1.279, 17.746], [0.353, 2.78, 20.009], [3.28, 7.372, 17.459], [4.333, 0.982, 21.665], [7.184, 6.232, 23.678], [4.374, 9.733, 23.623], [2.4, 0.645, 12.749], [6.852, 2.848, 18.265], [8.328, 0.982, 23.247], [5.614, 1.056, 18.049], [4.374, 6.229, 23.618], [8.333, 7.981, 23.249], [1.616, 7.981, 21.859], [3.079, 4.48, 23.249], [7.18, 2.734, 23.676], [6.864, 7.98, 21.861], [5.743, 2.733, 22.149], [7.182, 9.73, 23.676], [9.664, 1.085, 19.496], [2.984, 2.799, 19.753], [5.744, 9.731, 22.15], [8.312, 2.681, 19.63], [8.294, 0.254, 18.343], [0.494, 2.732, 22.146], [7.997, 8.09, 18.424], [8.331, 4.482, 23.248], [1.608, 0.981, 21.858], [1.652, 2.76, 18.161], [0.496, 6.233, 22.149], [5.519, 2.738, 20.004], [6.908, 6.218, 18.518], [4.338, 7.987, 21.668], [4.37, 2.731, 23.617], [6.588, 7.201, 13.859], [2.639, 4.427, 15.268], [8.403, 9.114, 14.564], [4.954, 7.663, 15.973], [0.196, 1.397, 17.833], [4.432, 7.097, 12.046], [2.916, 6.784, 13.036], [5.89, 5.615, 13.025], [5.885, 1.206, 15.006], [7.945, 5.222, 12.33], [4.385, 1.11, 16.452], [1.597, 5.922, 15.795], [1.351, 3.116, 15.911], [2.948, 4.424, 17.613], [9.925, 2.441, 16.308], [0.348, 6.191, 19.987], [7.92, 0.404, 15.431], [1.452, 9.712, 18.322], [4.206, 5.896, 14.639], [8.069, 4.594, 17.995], [8.932, 9.55, 11.093], [3.916, 8.891, 15.188]]}, "structure_after_r2SCAN": {"cell_angstrom": [10.5, 10.5, 29.0], "elements": "O Si O Si O O O Si Si Si Si O O O O O O O Si O O O O O O O O Si Si O O O Si Si Si Si O O O O O Si O Si Si O O Si O O O Si Si Si O O Si O O O O O O O O O O Si Si O O Si O O O O Hf O Hf O Hf O O O O O O O Hf O O O O Hf O Hf Hf Hf Hf Hf O O O O O O O O Hf Hf O O O O O O O O Hf Hf O O Hf O Hf O O Hf O Hf O Hf O O Hf O Hf O Hf Hf O Hf O O O U O U O O Li U O O Li O O O Li O U Li O O O O", "tags": "1110001101110111100011001101110100101100111100011110000000010000010000011221121111111212211212212211222212111121112221121222222221121121221211221111111111111111111111", "positions_angstrom": [[4.214, 2.578, 14.864], [5.559, 2.158, 14.023], [6.2, 2.896, 9.38], [8.991, 2.382, 6.424], [5.299, 9.043, 7.324], [9.316, 6.219, 5.338], [5.05, 1.467, 12.651], [8.884, 0.603, 11.417], [4.609, 7.704, 7.907], [1.784, 5.014, 11.54], [3.857, 0.704, 11.915], [1.66, 10.444, 10.292], [9.418, 9.768, 7.686], [7.96, 0.299, 12.73], [6.991, 5.45, 9.728], [1.686, 6.686, 11.371], [4.492, 5.106, 9.388], [3.86, 3.095, 8.212], [1.38, 1.75, 6.784], [6.755, 5.609, 5.331], [2.708, 4.742, 12.817], [4.583, 7.873, 9.517], [10.026, 8.776, 5.338], [5.055, 3.831, 6.072], [5.49, 4.22, 11.514], [8.247, 1.593, 10.314], [8.08, 2.36, 7.778], [4.961, 8.244, 11.062], [9.459, 5.459, 11.557], [9.646, 7.114, 11.907], [10.437, 7.407, 7.536], [6.366, 3.562, 13.842], [5.292, 5.45, 6.005], [2.692, 6.386, 6.356], [2.668, 0.898, 9.466], [8.342, 5.941, 8.964], [4.254, 9.667, 11.502], [9.53, 5.455, 9.926], [0.071, 2.704, 6.697], [8.96, 0.892, 5.72], [2.131, 4.393, 10.048], [1.18, 0.082, 11.846], [0.252, 4.612, 11.977], [0.528, 7.823, 11.235], [9.948, 10.167, 6.188], [8.339, 5.241, 7.524], [8.464, 3.611, 5.506], [7.286, 1.738, 9.022], [6.541, 8.434, 11.277], [0.853, 9.032, 12.252], [6.957, 9.354, 16.205], [4.161, 2.634, 6.69], [5.199, 0.071, 7.839], [8.218, 5.172, 5.904], [0.951, 0.298, 6.185], [2.693, 2.35, 6.018], [10.4, 7.28, 5.905], [2.547, 5.174, 7.449], [3.906, 0.121, 8.817], [0.206, 8.236, 9.732], [8.208, 7.57, 8.805], [5.4, 6.366, 7.372], [3.919, 6.022, 5.321], [6.625, 0.3, 8.546], [1.715, 1.569, 8.347], [3.449, 1.695, 10.657], [4.995, 1.237, 6.712], [9.597, 8.398, 8.536], [3.162, 4.442, 8.776], [3.12, 7.67, 7.25], [1.366, 6.71, 5.504], [5.819, 4.366, 9.923], [6.861, 6.254, 16.233], [2.609, 9.487, 23.539], [2.61, 5.989, 23.544], [3.604, 5.923, 19.535], [4.836, 4.216, 19.403], [2.608, 2.487, 23.54], [8.088, 8.674, 12.435], [3.692, 9.42, 19.32], [4.727, 0.771, 19.334], [6.186, 5.951, 19.88], [6.222, 4.203, 17.945], [6.121, 7.742, 18.062], [10.388, 1.061, 11.868], [5.014, 4.24, 21.53], [6.206, 9.524, 19.91], [10.264, 4.245, 21.529], [3.76, 7.738, 23.115], [1.124, 7.635, 17.89], [0.644, 9.495, 19.839], [10.268, 7.737, 21.53], [8.398, 1.93, 16.342], [3.756, 0.738, 23.112], [7.535, 0.74, 21.727], [2.206, 5.976, 18.005], [1.174, 9.487, 22.01], [6.425, 5.989, 22.014], [4.65, 7.711, 19.438], [7.294, 9.468, 18.218], [10.261, 0.744, 21.527], [2.289, 4.24, 21.725], [10.3, 9.491, 23.478], [10.298, 2.492, 23.48], [8.995, 5.944, 19.746], [10.302, 5.989, 23.486], [10.084, 0.708, 14.81], [1.015, 4.286, 17.963], [10.301, 7.631, 19.383], [10.099, 4.237, 19.393], [7.539, 4.24, 21.724], [3.598, 1.032, 17.649], [1.008, 2.513, 19.866], [3.883, 7.138, 17.314], [5.01, 0.739, 21.53], [7.861, 5.989, 23.543], [5.051, 9.49, 23.488], [2.436, 0.595, 12.737], [7.49, 2.6, 18.139], [9.006, 0.74, 23.112], [6.235, 0.822, 17.922], [5.051, 5.987, 23.483], [9.01, 7.738, 23.114], [2.294, 7.738, 21.724], [3.757, 4.237, 23.114], [7.858, 2.491, 23.541], [7.541, 7.738, 21.726], [6.421, 2.49, 22.014], [7.86, 9.488, 23.54], [10.298, 0.834, 19.369], [3.641, 2.588, 19.617], [6.422, 9.488, 22.015], [8.963, 2.447, 19.488], [8.887, 0.069, 18.204], [1.171, 2.49, 22.011], [8.624, 7.865, 18.263], [9.008, 4.24, 23.113], [2.285, 0.738, 21.723], [2.262, 2.503, 18.066], [1.173, 5.99, 22.014], [6.188, 2.508, 19.862], [7.547, 5.979, 18.34], [5.016, 7.745, 21.533], [5.048, 2.489, 23.482], [6.851, 7.103, 13.637], [3.035, 4.212, 15.207], [8.68, 8.945, 14.314], [5.491, 7.508, 15.917], [0.848, 1.107, 17.714], [4.615, 6.959, 12.008], [3.158, 6.681, 13.132], [6.1, 5.46, 12.971], [6.288, 1.053, 14.902], [8.094, 5.073, 12.253], [4.961, 0.747, 16.368], [2.044, 5.73, 15.707], [1.772, 2.89, 15.816], [3.532, 4.194, 17.391], [10.555, 1.986, 16.14], [0.995, 5.976, 19.853], [8.344, 0.233, 15.224], [2.059, 9.478, 18.211], [4.638, 5.687, 14.545], [8.696, 4.343, 17.856], [8.967, 9.591, 10.847], [4.429, 8.728, 15.118]]}, "run_times": ["melt and quench of 2 cells with the learned potential PET-MAD, 64 runs (166 atoms): 2,204 to 5,526 s each on 4 vCPUs (AMD EPYC, Intel Xeon).", "r²SCAN relaxation, 127 runs (166 atoms): 460 to 5,782 s each on 16 vCPUs (AMD EPYC, Intel Xeon).", "HSE06 single point, 4 runs (166 atoms): 668 to 1,312 s each on 16 vCPUs (AMD EPYC, Intel Xeon)."]}